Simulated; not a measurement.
{"formula": "Rb2CoTe2", "space_group": "Ibam", "property": "orbital make-up of the electronic states", "method": {"name": "r²SCAN+rVV10, with Löwdin's projections of the states", "program": "our DFT code", "known_error": "In our tests on 61 crystals, our DFT code and VASP agreed within 0.05 eV on a centre and 1 point on a share nine times in ten, but another choice of orbitals often changes a share by 10 to 60% of itself, and typically moves a centre by 0.1 eV, or by 0.3 for an early metal's d and 0.7 for a metal's p."}, "notes": ["Our DFT code projects the states on free atoms' orbitals, made orthogonal by Löwdin's method, and our own script averages over energy, so counts and shares are approximate.", "A shell's centre is the mean energy of the middle 80% of its filled states, over all its element's atoms, and its marks are the means around their 10% and 90% points. Its count includes its share of the bonds, so a formally empty shell has one too.", "Energies are from the valence-band top, and states are counted down to −12 eV, or −17 for Rb 4p, Te 5s and Te 5p. A shell may have gaps between its marks, so its centre is a mean and needn't be a level. Weight in a distant band can pull a mark far out, and the centre too.", "The shares of the highest filled and the lowest empty state are means over any states that are degenerate with them. Those within 0.3 eV can differ, since a flatter band nearby can outweigh that state.", "The rest of the states lies in shells that aren't named, such as most elements' outer s, or in no orbital, as between the atoms. Most metals' empty p shells aren't projected on, so their neighbours' counts and shares take in part of that weight.", "These states are calculated without spin–orbit coupling, which would split Rb 4p and Te 5p.", "The remaining notes are on the crystal's structure and ground state.", "Without a U, the gap in r²SCAN+rVV10 of a compound with moments on an open d shell can be several times too narrow.", "r²SCAN+rVV10 can choose the wrong magnetic order, or give one to a crystal that really has none.", "r²SCAN puts the magnetic metals Cr, Fe and Co too low in energy beside many of their compounds, so this crystal's energy above the hull may be too high."], "values": {"filled_shells": {"Rb 4p": {"electrons_per_atom": 6.0, "centre_eV": -11.28, "lower_mark_eV": -11.5, "upper_mark_eV": -11.0}, "Co 3d": {"electrons_per_atom": 7.6, "centre_eV": -2.12, "lower_mark_eV": -3.5, "upper_mark_eV": -0.2}, "Te 5s": {"electrons_per_atom": 1.8, "centre_eV": -10.09, "lower_mark_eV": -11.1, "upper_mark_eV": -9.1}, "Te 5p": {"electrons_per_atom": 5.1, "centre_eV": -1.61, "lower_mark_eV": -3.4, "upper_mark_eV": -0.3}}, "shares_within_0.3_eV_of_the_valence_band_top_percent": {"Co 3d": 49, "Te 5p": 47, "the rest": 4}, "shares_within_0.3_eV_of_the_conduction_band_bottom_percent": {"Co 3d": 72, "Te 5p": 18, "Te 5s": 1, "the rest": 10}, "shares_of_the_highest_filled_state_percent": {"Co 3d": 57, "Te 5p": 40, "the rest": 2}, "shares_of_the_lowest_empty_state_percent": {"Co 3d": 82, "Te 5p": 10, "Te 5s": 1, "the rest": 7}}, "structure": {"cell": {"a": 7.477, "b": 14.438, "c": 6.886}, "sites": [["Rb", "8j", 0.1733, 0.3562, 0], ["Co", "4a", 0, 0, 0.25], ["Te", "8j", 0.1806, 0.1012, 0]], "relaxed_in": "r²SCAN+rVV10", "starting_structure": "a calculated one from the Alexandria database"}, "ground_state": {"method": "r²SCAN+rVV10", "program": "our DFT code", "energy_above_hull_meV_per_atom": 32, "magnetic_order": "antiferromagnetic"}, "notes_on_the_results": {"notes": ["The highest energy at which Rb 4p holds most of the states is −11.14 eV, and the next band begins 0.45 eV above that."]}, "run_times": {"this_property": ["Our DFT code, r²SCAN+rVV10 single point with density of states (10 atoms, 4×4×4 k-mesh, 9×9×9 k-mesh for the density of states, spin-polarised): 3.4 min on 16 vCPUs (Intel Xeon)."]}}